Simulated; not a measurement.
{"formula": "HfCo2", "space_group": "Fd-3m", "property": "relaxed structure and ground state", "method": {"name": "revPBE+D3", "program": "dft", "in_general": "The crystal is relaxed with density functional theory in a plane-wave PAW code, using revPBE+D3, with spin. That is revPBE, a GGA functional, with the D3(BJ) correction for dispersion forces. DFT starts from a learned potential's guess (PET-MAD or PET-OMat) where that lies near the starting structure, and from the starting structure too where the guess goes far. A few collinear magnetic orders are tried wherever a moment survives, and the relaxation keeps the starting symmetry unless such an order lowers it. All this is at 0 K, for perfectly ordered crystals, without zero-point energy, spin–orbit coupling or a Hubbard U."}, "caution": "Some of these results are doubtful; see the notes after them.", "values": {"volume_Å3_per_atom": 13.06, "density_g_per_cm3": 12.56, "formation_energy_eV_per_atom": -0.385, "band_gap_eV": 0.0, "magnetic_order": "ferromagnetic", "net_spin_moment_μB_per_formula_unit": 1.01, "largest_atomic_spin_moment_μB": 0.6}, "structure": {"origin_choice": 2, "cell": {"a": 6.793}, "sites": [["Hf", "8a", 0.125, 0.125, 0.125], ["Co", "16d", 0.5, 0.5, 0.5]], "relaxed_in": "revPBE+D3", "starting_structure": "a measured one from the Crystallography Open Database", "before_relaxation": {"space_group": "Fd-3m", "origin_choice": 2, "cell": {"a": 6.898}, "sites": [["Hf", "8a", 0.125, 0.125, 0.125], ["Co", "16d", 0.5, 0.5, 0.5]]}}, "measured": ["Measured at an unlisted temperature: a = 6.898 Å (Buschow et al., Journal of the Less-Common Metals 59, 61, 1978; COD 1524140). The relaxed volume is 4.5% smaller."], "notes_on_the_results": {"notes": ["Relaxed HfCo₂: space group Fd-3m, 6 atoms in the primitive cell, 13.06 Å³ per atom, 12.56 g/cm³", "Neighbours: Hf has 12 Co at 2.82 Å and 4 Hf at 2.94 Å. Co has 6 Co at 2.40 Å and 6 Hf at 2.82 Å [icosahedron].", "Formation energy: −0.385 eV per atom, from hcp Hf (space group P6_3/mmc) and ferromagnetic hcp Co (space group P6_3/mmc).", "Magnetism: undecided, since the lowest states are too close to rank with confidence. One has no moments, and the results here are for another, which is ferromagnetic, with a net moment of 1.01 μB per formula unit (μ₀M = 0.299 T). The moments within atomic spheres, whose radii are about 0.4 of each atom's shortest bond and so grow with it, are Hf −0.10, Co 0.60 μB. DFT often gives a metal weak moments that the real one lacks, so these may not be real.", "This is the lowest state found from seven collinear starts. On the structure relaxed from parallel spins, rougher runs with fewer k-points give the states these energies in meV per Co: parallel, 0; no moments, +4.9. With each relaxed and with the full k-points, the best other state lies 2.9 meV per Co higher.", "Band gap (revPBE+D3): none, so it is a metal. The density of states at the Fermi level, averaged over about 0.1 eV, is 1.33 per eV per atom. Its spin polarisation is 35%, in favour of the minority spin."]}, "run_times": {"this_calculation": ["revPBE+D3 single point, 6 runs (6 atoms): from 4 s (432 k-points, light settings) to 8 s (10×10×10 k-mesh, spin-polarised) on 4 vCPUs (AMD EPYC), summing to 34 s.", "revPBE+D3 relaxation, 3 runs (6 atoms, 8×8×8 k-mesh): from 4 s (5 steps) to 15 s (spin-polarised, 6 steps) on 4 vCPUs (AMD EPYC), summing to 29 s.", "revPBE+D3 single point, 5 runs (spin-polarised, light settings): from 10 s (6 atoms, 432 k-points) to 67 s (12 atoms, 256 k-points) on 4 vCPUs (AMD EPYC), summing to 3.2 min.", "revPBE+D3 single point (6 atoms, 432 k-points, spin-polarised, light settings): 38 s on 16 vCPUs (AMD EPYC).", "revPBE+D3 single point with band energies (6 atoms, 10×10×10 k-mesh, bands at 108 k-points, spin-polarised): 10 s on 4 vCPUs (AMD EPYC).", "s-dftd3, D3 dispersion energies at several volumes (6 atoms): 1 s on 4 vCPUs (AMD EPYC).", "Together these used 28 vCPU-minutes."]}}